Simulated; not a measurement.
{"formula": "RbNbO(P2O7)", "space_group": "P2_1/c", "property": "band gap under pressure", "method": {"name": "r²SCAN, from cells of slightly less and more volume with the shape and atoms relaxed, at 0 K", "program": "dft", "known_error": "In our tests of r²SCAN on nine mostly stiff crystals without moments, the gap's dE/d ln V was on average 1.0 eV from the measured one and its dE/dP 7 meV per GPa, though a soft crystal's error per GPa can be many times that."}, "notes": ["The remaining notes are on the crystal's structure and ground state.", "A real form can lie above another if it is made at high pressure or temperature. DFT can also misrank two forms, as r²SCAN puts rutile above anatase, and hcp Co above bcc.", "In a wide-gap oxide of Ti, V, Nb, Ta, Mo or W, the gap in r²SCAN is typically 0 to 15% below the measured edge of absorption, by our tests."], "caution": "Some of these results are doubtful; see the notes after them.", "values": {"gap_slope_with_pressure_meV_per_GPa": null, "gap_slope_with_log_volume_eV": null, "least_direct_gap_slope_with_log_volume_eV": null, "hydrostatic_bulk_modulus_GPa": 34.0}, "structure": {"cell": {"a": 5.206, "b": 12.035, "c": 13.001, "beta": 113.3}, "sites": [["Rb", "4e", 0.1999, 0.1279, 0.4585], ["Nb", "4e", 0.4188, 0.1119, 0.1756], ["P", "4e", 0.0964, 0.7009, 0.8368], ["P", "4e", 0.1186, 0.0688, 0.87], ["O", "4e", 0.0731, 0.1794, 0.7959], ["O", "4e", 0.0819, 0.2108, 0.1369], ["O", "4e", 0.1354, 0.5975, 0.9025], ["O", "4e", 0.172, 0.5231, 0.6526], ["O", "4e", 0.2779, 0.1069, 0.9871], ["O", "4e", 0.2725, 0.513, 0.3249], ["O", "4e", 0.3713, 0.7454, 0.346], ["O", "4e", 0.465, 0.621, 0.1809]], "relaxed_in": "r²SCAN", "starting_structure": "a calculated one from the Materials Project"}, "ground_state": {"method": "r²SCAN", "program": "dft", "energy_above_hull_meV_per_atom": 14, "band_gap_eV": 3.9, "magnetic_order": "none"}, "notes_on_the_results": {"notes": ["With 2% less and more volume (steps of 0.02 in ln V), and the shape and atoms relaxed, the pressure changes by +0.70 and −0.66 GPa, which is a bulk modulus of 34.0 GPa. Each 1% of volume changes a by 0.30%, b by 0.25% and c by 0.40%, and the angles too.", "The r²SCAN gap changes by +60 meV when squeezed and by −79 meV when stretched. Those make no single slope. The squeezed side alone gives a dE/d ln V of −3.01 eV and the stretched side −3.95, and neither counts as a result.", "The least direct gap changes by +64 meV when squeezed and by −80 meV when stretched. Those make no single slope. The squeezed side alone gives a dE/d ln V of −3.22 eV and the stretched side −3.98, and neither counts as a result.", "The remaining notes are on the crystal's structure and ground state.", "The crystal lies 14 meV per atom above another structure of this formula, one from OQMD in space group C2/m."]}, "run_times": {"this_property": ["r²SCAN relaxation in a fixed cell, 7 runs (48 atoms, 63 k-points): from 24 s (2 steps) to 2.5 min (8 steps) on 16 vCPUs, summing to 11 min.", "r²SCAN single point with band energies, 3 runs (48 atoms, 12 k-points): from 9 s (bands at 18 k-points) to 17 s (bands at 17 k-points) on 16 vCPUs, summing to 43 s.", "Together these used 3.1 vCPU-hours."]}}